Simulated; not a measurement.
{"formula": "Ba(ClO3)2", "space_group": "Fdd2", "property": "Bader charges", "method": {"name": "r²SCAN, with Bader's analysis of the density", "program": "our DFT code", "known_error": "In our tests on over 100 crystals, our DFT code's and VASP's mean charges of an element differed by 0.01 e in the median, and by about 0.3 e at most, in perchlorates, where our DFT code's match a calculation with all the electrons."}, "notes": ["A Bader charge is not an oxidation state: in a salt it's usually smaller, and in an alloy it also counts how the atoms share the space.", "Our own script averages the atoms' charges, and gives any maximum of the density on a bond between two like atoms of a non-metal or metalloid to those atoms.", "The remaining notes are on the crystal's structure and ground state.", "The gap in r²SCAN is typically 20 to 30% too narrow, by our tests."], "structure": {"cell": {"a": 11.821, "b": 13.448, "c": 7.692}, "sites": [["Ba", "8a", 0, 0, 0], ["Cl", "16b", 0.0504, 0.2304, 0.6898], ["O", "16b", 0.0224, 0.3575, 0.2329], ["O", "16b", 0.0331, 0.1922, 0.1303], ["O", "16b", 0.1194, 0.2032, 0.5374]], "relaxed_in": "r²SCAN", "starting_structure": "a calculated one from the Materials Project"}, "values": {"mean_charges_e": {"Ba": 1.74, "Cl": 2.22, "O": -1.03}, "mean_basin_volumes_Å3": {"Ba": 24.2, "Cl": 13.0, "O": 16.7}}, "ground_state": {"method": "r²SCAN", "program": "our DFT code", "energy_above_hull_meV_per_atom": 131, "magnetic_order": "none"}, "run_times": {"this_property": ["Our DFT code, r²SCAN single point with Bader charges (18 atoms, 189 k-points): 15 s on 16 vCPUs (AMD EPYC)."]}}